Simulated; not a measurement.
{"formula": "Cd2SeS", "space_group": "P-4m2", "property": "point defect", "of": {"defect": "interstitial Se"}, "method": {"name": "HSE06 supercell at one k-point, with the atoms held where r²SCAN+rVV10 left them after a search in PBEsol, and corrected for its size", "program": "VASP 6.6.1, with our DFT code for the band gap and the permittivities, and pydefect 0.10.1 for the correction"}, "notes": ["Charges from +2 to −2 were calculated, in a supercell of 48 atoms whose images lie 11.2 Å apart. There, at one mean-value k-point, away from Γ, VASP relaxed 24 defect structures with PBEsol, and then, with r²SCAN+rVV10, the best at each charge that the defect held. A relaxation stops, often at its first step in the second functional, once it is predicted to gain under 4 meV more in the first or 8 meV in the second, and that gain is counted. One that runs out of steps may have up to 50 meV left. The size correction (after Kumagai and Oba) uses a static permittivity of 9.4.", "Each charge's spin was chosen at a k-point that splits degenerate levels, and in PBEsol unless another came close there, so a higher one may be the true one. Only its likeliest places were calculated, so a lower one may have been missed. Only the nearest neighbours are listed, so longer bonds may be left out.", "The remaining notes are on the crystal's structure and ground state.", "The gap in r²SCAN+rVV10 is typically 20 to 30% too narrow, by our tests."], "caution": "Some of these results are doubtful; see the notes after them.", "structure": {"cell": {"a": 4.226, "c": 5.973}, "sites": [["Cd", "2g", 0, 0.5, 0.2621], ["Se", "1a", 0, 0, 0], ["S", "1c", 0.5, 0.5, 0.5]], "relaxed_in": "r²SCAN+rVV10", "starting_structure": "a calculated one from the Open Quantum Materials Database"}, "values": {"host_band_gap_eV": 1.76, "stable_charges": [2, 1, 0], "transition_levels": [{"charges": "+2/+1", "above_valence_band_eV": 0.3, "below_conduction_band_eV": 1.46}, {"charges": "+1/0", "above_valence_band_eV": 0.5, "below_conduction_band_eV": 1.26}]}, "ground_state": {"method": "r²SCAN+rVV10", "program": "our DFT code", "energy_above_hull_meV_per_atom": 7, "magnetic_order": "none"}, "notes_on_the_results": {"notes": ["VASP then ran HSE06 on three of the defect's structures and on the perfect cell, with the atoms held. Those are the states that were stable in r²SCAN or might become so, and the hybrid hasn't tested any other charge. The valence-band top is the perfect cell's highest level, moved by r²SCAN's step from its k-point to the true top, and the gap of 1.8 eV is HSE06's by our DFT code.", "As the Fermi level rises through the gap, the defect's charge goes from +2 to +1, then 0. (+2/+1) lies 0.30 eV above the valence-band top and 1.46 eV below the conduction-band bottom. (+1/0) lies 0.50 eV above the valence-band top and 1.26 eV below the conduction-band bottom. No negative state was found to be stable in the gap.", "Counting from the valence-band top, the study from r²SCAN+rVV10's energies, in the same gap, has (+2/+1) at 0.21 eV; (+1/0) at 0.50 eV.", "At a charge of 0, it has 1 S at 2.24 Å and 2 Cd at 2.60 to 2.67 Å, and one S atom has moved 1.2 Å away from it. At a charge of +1, with one unpaired electron and 76% of the atoms' spin on one Se and one S, it has 1 S at 2.15 Å, and one S atom has moved 1.1 Å away from it. At a charge of +2, it has 2 Se at 2.40 Å and 1 Cd at 2.71 Å, and one Cd atom has moved 1.5 Å away from it.", "The charge +1 is stable by only 0.10 eV, which is within this method's error, so it may not be stable at all."], "on_the_method": {"known_error": "This sort of defect wasn't checked systematically, but donors' levels deeper than 0.1 eV were 0.3 eV from measured ones on average, and anion vacancies' 0.5 eV."}}, "run_times": {"this_property": ["Our DFT code, r²SCAN single point, 2 runs (4 atoms): 4 s (96 k-points) and 8 s (392 k-points) on 4 vCPUs (AMD EPYC).", "Our DFT code, r²SCAN single point with band energies, 2 runs (4 atoms, 96 k-points): 6 s (bands at 3 k-points) and 7 s (bands at 78 k-points) on 4 vCPUs (AMD EPYC).", "Our DFT code, HSE06 single point with band energies (4 atoms, 245 k-points, bands at 1 k-point): 75 s on 16 vCPUs (Intel Xeon).", "Our DFT code, r²SCAN single point with band energies (4 atoms, 245 k-points, bands at 4 k-points): 10 s on 4 vCPUs (Intel Xeon).", "Our DFT code, r²SCAN DFPT Γ-point phonons, permittivity and Born charges with their ground state (4 atoms, 216 k-points, 1,000-point k-mesh for the density and further k-points of its own for the field's response): 3.3 min on 4 vCPUs (Intel Xeon).", "pydefect, finite-size charge corrections, 23 runs: 2 to 3 s each on 4 vCPUs, summing to 52 s.", "Its runs, timed or not, include those on the perfect crystal, and the semilocal search for the defect's structures."]}}